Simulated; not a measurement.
{"formula": "Sr2MnNbO6", "space_group": "C2/c", "property": "magnetic ground state among collinear orders", "method": {"name": "r²SCAN+U (U = 1.7 eV on Mn)", "program": "dft", "known_error": "On oxides and halides with a U in our tests, it told rightly whether a magnet has a net moment or is an antiferromagnet in 158 of 184, missed measured ordered moments by 0.3 μB on average, and gave an order to 10 of 11 that really have none. Its competing phases and elements may have used any of our builds. Put on one zero, their energies agreed within 0.13 meV per atom in nine of ten, but about one magnetic run in fifty ended in another state."}, "notes": ["The moments are spins alone, and a site's is that within a sphere whose radius is about 0.4 of its atom's shortest bond.", "A label such as O1 counts that element's sites, in the structure's order.", "In our tests on oxides, the gap in r²SCAN with a U missed measured ones by 0.5 eV on average, and was about as often too wide as too narrow."], "caution": "Some of these results are doubtful; see the notes after them.", "values": {"magnetic_order": "antiferromagnetic", "kind_of_order_is_decided_in_this_method": true, "net_moment_μB_per_formula_unit": 0.0, "site_moments_μB": {"Mn": [3.34, -3.34], "O1": [0.04, -0.04]}, "list_of_orders": [{"order": "the ground state's order (spins opposed in all of the Mn–Mn pairs at 5.59 Å and none at 5.68 Å)", "energy_meV_per_magnetic_atom": -9.3}, {"order": "spins opposed in half of the Mn–Mn pairs at 5.59 Å and all at 5.68 Å", "energy_meV_per_magnetic_atom": -8.0}, {"order": "spins opposed in 3/4 of the Mn–Mn pairs at 5.59 Å and 1/4 at 5.68 Å", "energy_meV_per_magnetic_atom": -0.4}, {"order": "spins opposed in half of the Mn–Mn pairs at 5.59 Å and 3/4 at 5.68 Å", "energy_meV_per_magnetic_atom": 0.0}, {"order": "parallel spins", "energy_meV_per_magnetic_atom": 0}]}, "structure": {"cell": {"a": 9.637, "b": 5.678, "c": 9.622, "beta": 107.59}, "sites": [["Sr", "8f", 0.1249, 0.2506, 0.6253], ["Mn", "4c", 0.25, 0.25, 0], ["Nb", "4e", 0, 0.2602, 0.25], ["O", "8f", 0.1049, 0.0307, 0.3872], ["O", "8f", 0.1144, 0.4778, 0.8832], ["O", "8f", 0.1519, 0.2729, 0.1484]], "relaxed_in": "r²SCAN+U (U = 1.7 eV on Mn)", "starting_structure": "a calculated one from the Materials Project"}, "ground_state": {"method": "r²SCAN+U", "program": "dft", "energy_above_hull_meV_per_atom": 0}, "notes_on_the_results": {"notes": ["By their coarse meshes of k-points, the list's energies can be several meV off.", "Spins are opposed in all of the Mn–Mn pairs at 5.59 Å and in none at 5.68 Å. The spins form alternating (1 0 −1) layers, 3.9 Å apart.", "This is the lowest state found from nine collinear starts. The list's distances and energies, per Mn, are from rougher runs with fewer k-points, on the structure relaxed from parallel spins. With the full k-points, and relaxed only where that promised a gain, this state lies 9.1 meV per Mn below parallel spins. Relaxing this order promised next to no gain, so its structure is the one to which the parallel start relaxed. The list leaves out further states, from +4.6 up.", "The electrons with a U may settle in several states, and this is the lowest that a search found in this cell."]}}